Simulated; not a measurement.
{"formula": "V2NiRh", "space_group": "P4/mmm", "property": "plasma frequency and Fermi velocity", "method": {"name": "r²SCAN", "program": "The DFT code and BoltzTraP2 26.3.1", "known_error": "In our tests on 28 metals, its plasma frequencies missed the measured ones by 13% in the median and were mostly too high, most of all in the magnets Fe and FeSn, at 1.7 and 2.6 times the measured."}, "notes": ["BoltzTraP2 interpolated the bands from 360 irreducible k-points. The sums over the Fermi surface are at 300 K, without spin–orbit coupling. The plasma frequency is Drude's, unscreened. All electrons are taken to have one mean free path λ, which isn't calculated. Correlations that make electrons heavier are left out."], "structure": {"cell": {"a": 3.676, "c": 3.699}, "sites": [["V", "2e", 0, 0.5, 0.5], ["Ni", "1a", 0, 0, 0], ["Rh", "1c", 0.5, 0.5, 0]], "relaxed_in": "r²SCAN", "starting_structure": "a calculated one from the Alexandria database"}, "values": {"plasma_frequency_eV": 5.96, "rms_fermi_velocity_1e5_m_per_s": 4.3, "resistivity_times_mean_free_path_1e-16_ohm_m2": 6.37, "lowest_plasma_frequency_eV": 5.82, "highest_plasma_frequency_eV": 6.22, "resistivity_times_mean_free_path_along_best_axis_1e-16_ohm_m2": 6.32, "resistivity_times_mean_free_path_along_worst_axis_1e-16_ohm_m2": 6.39}, "ground_state": {"method": "r²SCAN", "program": "dft", "energy_above_hull_meV_per_atom": 36, "magnetic_order": "none"}, "notes_on_the_results": {"notes": ["The plasma frequency is 5.82 eV in the ab plane and 6.22 along c, with a root mean square of 5.96. On their own k-mesh, these sums have 0.92 states per eV and atom at the Fermi level.", "The resistivity times λ is 6.39 × 10⁻¹⁶ Ω m² in the ab plane and 6.32 along c, with a harmonic mean of 6.37."]}, "run_times": {"this_property": ["r²SCAN single point with band energies, 3 runs (4 atoms, 864 k-points): from 10 s (bands at 360 k-points) to 13 s (bands at 150 k-points) on 4 vCPUs, summing to 33 s.", "BoltzTraP2, band interpolation and Boltzmann transport, 2 runs (4 atoms, 5 bands): 8 s (150 irreducible k-points) and 9 s (360 irreducible k-points) on 4 vCPUs (AMD EPYC).", "Together these used 3.3 vCPU-minutes."]}}